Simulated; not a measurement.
{"material": "Pd₃Pb on AlN(0001)", "family": "contacts to nitride semiconductors", "design": {"semiconductor": "AlN", "face": "(0001)", "contact": "Pd3Pb"}, "name": "Pd₃Pb on AlN(0001)", "semiconductor": "AlN", "semiconductor_face": "(0001)", "contact": "Pd3Pb", "contact_structure": "relaxed from COD 1538795", "contact_space_group": "Pm-3m", "spin": "none, so any magnetic order is left out", "terminating_element": null, "segregated_element": null, "method": "Periodic cells of alternating semiconductor and contact, each with two interfaces and its own orientation of the contact, which takes the strain. The learned potential PET-MAD chose each cell's endings and arrangement. Our DFT code then relaxed all but the semiconductor's middle in r²SCAN (PAW, 480 eV). A barrier joins r²SCAN's Fermi level to the bulk's HSE06 band edges through the electrostatic potential in that middle, with spin–orbit coupling in the valence edge. It is the named face's, and the interface energy is the mean of that face's and the opposite one's. The interface energy is against the bulk semiconductor and the strained contact, whose strain energy is the learned potential's, at the chemical potentials given, which are in the middle of any range that is left free, and against the pure element for any added atoms. That with no reservoir has each cell at the potentials that favour it least, of those that the two crystals allow. A relaxation has settled once its forces are under 0.12 eV/Å and the next step promises under 0.03 eV, or once they are under 0.35 eV/Å and two steps have gained under 0.03 eV.", "check_against_measurements": {"summary": "This method failed its comparison with measurements on such contacts. Against published electron barriers of 13 contacts on GaN and AlN, it was 1.16 eV off (root mean square), though studies of n-type and p-type layers differ by more than that among themselves. Within one study, the difference between two contacts was 1.00 eV off, which is worse than the 0.42 eV of predicting none. AlGaN₂, BN, most compounds and interface energies are unchecked. That comparison came before the search was made to favour stoichiometric faces, and a rerun of most of its cases was still worse than predicting none. The calculated gaps of GaN and AlN are 3.15 and 5.61 eV, against a measured 3.43 (Liu et al., MRS Proceedings) and 6.02 (Physical Review B 82, 075208, 2010). So these values are this method's, and aren't known to be a real contact's.", "properties": {}}, "notes": ["on this polar face the barrier is rough, as the potential's slope in the semiconductor's middle is followed in a straight line to the face", "every interface is clean and at 0 K; the search lets the outer 3 to 4 Å of each crystal mix, which for a reactive metal can take up most or all of the contact, as that may be only 11 Å thick", "the search is short and can miss the lowest arrangement, and the barriers have no image lowering or band bending", "the k-mesh is shifted to leave out the zone's centre, so states at a band's very edge aren't sampled; a negative barrier means that the Fermi level lies in the band, and its size is rough", "VASP supplied the band edges' small steps from the k-mesh to the true extrema, and the spin–orbit shift", "in choosing the cells, any more or less N than a stoichiometric face has was priced at whichever end of the semiconductor's range of chemical potentials favours it least", "the search could add or remove outer atoms, so the element that meets the contact needn't be the one that usually ends this face"], "electron_barrier_eV": 2.72, "hole_barrier_eV": 2.89, "hse06_band_gap_eV": 5.61, "interface_energy_J_per_m2": 1.99, "interface_energy_with_no_reservoir_J_per_m2": 2.03, "values_are": "means over the cells", "cells_without_a_result": 0, "barrier_standard_error_eV": 0.19, "barrier_standard_error_is": "from the 0.27 eV by which such a contact's cells usually scatter", "chemical_potentials_against_the_elements_eV": {"Al": -1.63, "N": -1.63, "Pd": -0.22, "Pb": -0.65}, "cells": [{"contact_face": "(100)", "contact_strains_percent": [-2.9, -6.6], "area_angstrom2": 75.2, "formula": "Al81N81Pb20Pd59", "electron_barrier_eV": 2.7, "hole_barrier_eV": 2.91, "interface_energy_J_per_m2": 1.79, "rough_electron_barrier_at_the_opposite_face_eV": 3.86, "k_mesh": [6, 2, 1], "largest_force_eV_per_angstrom": 0.106, "relaxation_settled": true, "thickest_mixed_layer_angstrom": 0.0, "contact_atoms": 79, "contact_atoms_over_3.6_angstrom_from_the_semiconductors": 60, "structure_from_the_learned_potential": {"lattice_angstrom": [[0.0, 5.38, 0.0], [-13.977, -2.69, 0.0], [3.404, 1.778, 40.009]], "species": ["Pd", "Pd", "Pd", "Pd", "Pd", "Pd", "Pd", "Pd", "Pd", "Pd", "Pb", "Pd", "Pd", "Pb", "Pb", "Pb", "Pb", "Pd", "Pd", "N", "N", "N", "N", "N", "N", "N", "N", "N", "Al", "Al", "Al", "Al", "Al", "Al", "Al", "Al", "Al", "N", "N", "N", "N", "N", "N", "N", "N", "N", "Al", "Al", "Al", "Al", "Al", "Al", "Al", "Al", "Al", "N", "N", "N", "N", "N", "N", "N", "N", "N", "Al", "Al", "Al", "Al", "Al", "Al", "Al", "Al", "Al", "N", "N", "N", "N", "N", "N", "N", "N", "N", "Al", "Al", "Al", "Al", "Al", "Al", "Al", "Al", "Al", "N", "N", "N", "N", "N", "N", "N", "N", "N", "Al", "Al", "Al", "Al", "Al", "Al", "Al", "Al", "Al", "N", "N", "N", "N", "N", "N", "N", "N", "N", "Al", "Al", "Al", "Al", "Al", "Al", "Al", "Al", "Al", "N", "N", "N", "N", "N", "N", "N", "N", "N", "Al", "Al", "Al", "Al", "Al", "Al", "Al", "Al", "Al", "N", "N", "N", "N", "N", "N", "N", "N", "N", "Al", "Al", "Al", "Al", "Al", "Al", "Al", "Al", "Al", "N", "N", "N", "N", "N", "N", "N", "N", "N", "Al", "Al", "Al", "Al", "Al", "Al", "Al", "Al", "Al", "Pd", "Pd", "Pd", "Pd", "Pd", "Pd", "Pd", "Pd", "Pd", "Pd", "Pd", "Pd", "Pd", "Pd", "Pb", "Pd", "Pb", "Pb", "Pb", "Pb", "Pd", "Pd", "Pd", "Pd", "Pd", "Pd", "Pd", "Pd", "Pd", "Pd", "Pd", "Pb", "Pd", "Pb", "Pd", "Pb", "Pd", "Pb", "Pd", "Pb", "Pd", "Pd", "Pd", "Pd", "Pd", "Pd", "Pd", "Pd", "Pd", "Pd", "Pd", "Pb", "Pd", "Pb", "Pd", "Pb", "Pd", "Pb", "Pd", "Pb"], "cartesian_positions_angstrom": [[-2.617, 4.064, -14.702], [-8.249, 1.375, -14.701], [-2.63, 1.378, -14.692], [-8.236, -1.312, -14.692], [-11.024, -1.292, -14.67], [-13.82, -1.292, -14.668], [-11.027, 1.381, -14.656], [-13.817, 1.382, -14.655], [-5.444, 1.38, -14.572], [-5.422, 4.07, -14.572], [-12.425, 0.034, -12.572], [-9.413, 0.047, -12.474], [-1.462, 2.736, -12.474], [-6.615, 0.017, -12.431], [-4.26, 2.707, -12.428], [-0.736, 0.058, -12.438], [-10.142, 2.747, -12.436], [-3.47, 0.011, -12.416], [-7.411, 2.7, -12.412], [-9.322, -0.007, -10.248], [-1.55, 2.683, -10.248], [-12.425, -0.002, -10.249], [-3.127, -0.008, -10.226], [-7.745, 2.682, -10.224], [-0.024, -0.002, -10.225], [-10.849, 2.688, -10.226], [-6.227, -0.005, -10.166], [-4.645, 2.685, -10.166], [-12.424, 1.804, -9.701], [-0.017, 1.801, -9.679], [-10.855, -0.889, -9.678], [-3.079, 1.771, -9.658], [-7.792, -0.919, -9.658], [-1.586, 4.454, -9.659], [-4.658, -0.89, -9.649], [-9.285, 1.764, -9.658], [-6.214, 1.799, -9.649], [-12.424, 1.795, -7.79], [-10.874, -0.895, -7.771], [-13.974, -0.895, -7.77], [-9.313, 1.788, -7.755], [-1.558, 4.478, -7.755], [-3.096, 1.787, -7.749], [-7.775, -0.903, -7.749], [-4.661, -0.897, -7.744], [-6.21, 1.793, -7.744], [-10.87, 2.689, -7.187], [-0.001, -0.001, -7.188], [-12.424, 0.003, -7.184], [-6.218, -0.003, -7.171], [-4.653, 2.687, -7.172], [-9.322, -0.003, -7.168], [-1.55, 2.687, -7.169], [-3.108, -0.003, -7.164], [-7.763, 2.687, -7.165], [-12.424, 0.002, -5.279], [-9.322, -0.002, -5.268], [-10.873, 2.689, -5.28], [-6.214, -0.004, -5.268], [-7.767, 2.688, -5.265], [-3.104, -0.002, -5.265], [-4.657, 2.686, -5.268], [0.002, -0.001, -5.28], [-1.549, 2.688, -5.268], [0.002, 1.792, -4.685], [-10.873, -0.898, -4.685], [-12.424, 1.793, -4.686], [-7.767, -0.898, -4.681], [-9.32, 1.792, -4.683], [-4.659, 4.48, -4.683], [-6.212, 1.79, -4.683], [-1.551, 4.482, -4.683], [-3.104, 1.792, -4.681], [0.0, 1.793, -2.781], [-10.871, -0.897, -2.781], [-12.424, 1.793, -2.781], [-7.765, -0.897, -2.781], [-9.318, 1.793, -2.781], [-4.659, 4.483, -2.781], [-6.212, 1.793, -2.781], [-1.553, 4.483, -2.781], [-3.106, 1.793, -2.781], [-12.424, 0.0, -2.193], [-9.318, 0.0, -2.193], [-10.871, 2.69, -2.193], [-6.212, 0.0, -2.193], [-7.765, 2.69, -2.193], [-3.106, 0.0, -2.193], [-4.659, 2.69, -2.193], [0.0, 0.0, -2.193], [-1.553, 2.69, -2.193], [-12.424, 0.0, -0.294], [-9.318, 0.0, -0.294], [-10.871, 2.69, -0.294], [-6.212, 0.0, -0.294], [-7.765, 2.69, -0.294], [-3.106, 0.0, -0.294], [-4.659, 2.69, -0.294], [0.0, 0.0, -0.294], [-1.553, 2.69, -0.294], [0.0, 1.793, 0.294], [-10.871, -0.897, 0.294], [-12.424, 1.793, 0.294], [-7.765, -0.897, 0.294], [-9.318, 1.793, 0.294], [-4.659, 4.483, 0.294], [-6.212, 1.793, 0.294], [-1.553, 4.483, 0.294], [-3.106, 1.793, 0.294], [0.0, 1.793, 2.193], [-10.871, -0.897, 2.193], [-12.424, 1.793, 2.193], [-7.765, -0.897, 2.193], [-9.318, 1.793, 2.193], [-4.659, 4.483, 2.193], [-6.212, 1.793, 2.193], [-1.553, 4.483, 2.193], [-3.106, 1.793, 2.193], [-12.424, 0.0, 2.781], [-9.318, 0.0, 2.781], [-10.871, 2.69, 2.781], [-6.212, 0.0, 2.781], [-7.765, 2.69, 2.781], [-3.106, 0.0, 2.781], [-4.659, 2.69, 2.781], [0.0, 0.0, 2.781], [-1.553, 2.69, 2.781], [-12.425, 0.0, 4.686], [-9.318, 0.0, 4.689], [-10.87, 2.691, 4.685], [-6.212, 0.0, 4.689], [-7.764, 2.691, 4.684], [-3.106, 0.0, 4.689], [-4.66, 2.691, 4.684], [0.001, 0.0, 4.686], [-1.554, 2.691, 4.685], [-0.002, 1.794, 5.266], [-10.873, -0.897, 5.267], [-12.423, 1.794, 5.266], [-7.765, -0.898, 5.268], [-9.317, 1.796, 5.264], [-4.659, 4.482, 5.269], [-6.212, 1.796, 5.266], [-1.552, 4.483, 5.267], [-3.108, 1.796, 5.265], [-9.314, 1.8, 7.173], [-3.11, 1.8, 7.173], [-0.004, 1.795, 7.177], [-6.212, 1.799, 7.175], [-12.42, 1.795, 7.177], [-10.875, -0.897, 7.178], [-1.548, 4.484, 7.179], [-7.764, -0.898, 7.181], [-4.658, 4.482, 7.182], [-9.321, 0.008, 7.735], [-3.102, 0.008, 7.738], [-6.211, 0.009, 7.744], [-12.43, 0.003, 7.749], [-13.97, 2.693, 7.751], [-1.558, 2.689, 7.752], [-10.866, 2.689, 7.753], [-7.762, 2.687, 7.762], [-4.662, 2.688, 7.762], [-9.324, 0.004, 9.651], [-3.101, 0.005, 9.656], [-6.212, 0.005, 9.664], [-12.431, -0.004, 9.675], [-13.971, 2.686, 9.678], [-1.561, 2.681, 9.683], [-10.865, 2.681, 9.686], [-4.662, 2.681, 9.7], [-7.764, 2.681, 9.699], [-7.775, -0.88, 10.242], [-4.652, -0.88, 10.245], [-10.875, -0.892, 10.256], [-1.551, 4.486, 10.259], [-0.014, 1.792, 10.311], [-12.413, 1.79, 10.314], [-9.311, 1.776, 10.335], [-3.115, 1.778, 10.336], [-6.214, 1.78, 10.372], [-7.655, 0.561, 12.437], [-10.368, 3.086, 12.428], [-4.816, 0.538, 12.441], [-2.043, 3.09, 12.432], [-10.456, 0.414, 12.45], [-2.0, 0.418, 12.451], [-7.581, 3.223, 12.442], [-4.816, 3.201, 12.443], [-13.169, -2.137, 12.463], [-13.242, 0.554, 12.466], [-3.412, 4.498, 14.605], [-9.023, -0.877, 14.601], [-0.639, 1.813, 14.651], [-11.796, 1.815, 14.65], [-6.216, -0.867, 14.554], [-6.216, 1.824, 14.661], [-11.817, -0.879, 14.612], [-0.618, 4.502, 14.613], [-9.007, 1.818, 14.638], [-3.426, 1.812, 14.639], [-4.82, 3.165, 16.77], [-2.026, 3.159, 16.778], [-2.028, 0.463, 16.775], [-13.21, -2.218, 16.778], [-10.412, 3.16, 16.774], [-7.612, 3.168, 16.765], [-7.613, 0.467, 16.76], [-4.822, 0.464, 16.764], [-13.208, 0.472, 16.778], [-10.411, 0.464, 16.769], [-3.421, 4.503, 18.924], [-3.426, 1.812, 18.917], [-0.636, 1.812, 18.922], [-0.629, 4.502, 18.928], [-9.015, -0.875, 18.909], [-9.011, 1.813, 18.901], [-6.216, 1.813, 18.909], [-6.215, -0.877, 18.914], [-11.811, 1.813, 18.918], [-11.816, -0.877, 18.918], [-4.818, 3.158, 21.066], [-2.029, 3.157, 21.073], [-2.029, 0.468, 21.074], [-13.216, -2.221, 21.067], [-10.414, 3.161, 21.048], [-7.617, 3.16, 21.045], [-7.616, 0.468, 21.047], [-4.818, 0.468, 21.065], [-13.215, 0.467, 21.068], [-10.414, 0.468, 21.048], [-3.398, 4.501, 23.222], [-3.434, 1.81, 23.241], [-0.662, 1.811, 23.223], [-0.624, 4.5, 23.241], [-9.017, -0.875, 23.197], [-9.017, 1.816, 23.182], [-6.235, 1.812, 23.176], [-6.21, -0.877, 23.208], [-11.799, 1.812, 23.175], [-11.824, -0.878, 23.21]]}, "structure_relaxed_in_r2scan": {"lattice_angstrom": [[0.0, 5.38, 0.0], [-13.977, -2.69, 0.0], [3.408, 1.776, 40.015]], "species": ["Pd", "Pd", "Pd", "Pd", "Pd", "Pd", "Pd", "Pd", "Pd", "Pd", "Pb", "Pd", "Pd", "Pb", "Pb", "Pb", "Pb", "Pd", "Pd", "N", "N", "N", "N", "N", "N", "N", "N", "N", "Al", "Al", "Al", "Al", "Al", "Al", "Al", "Al", "Al", "N", "N", "N", "N", "N", "N", "N", "N", "N", "Al", "Al", "Al", "Al", "Al", "Al", "Al", "Al", "Al", "N", "N", "N", "N", "N", "N", "N", "N", "N", "Al", "Al", "Al", "Al", "Al", "Al", "Al", "Al", "Al", "N", "N", "N", "N", "N", "N", "N", "N", "N", "Al", "Al", "Al", "Al", "Al", "Al", "Al", "Al", "Al", "N", "N", "N", "N", "N", "N", "N", "N", "N", "Al", "Al", "Al", "Al", "Al", "Al", "Al", "Al", "Al", "N", "N", "N", "N", "N", "N", "N", "N", "N", "Al", "Al", "Al", "Al", "Al", "Al", "Al", "Al", "Al", "N", "N", "N", "N", "N", "N", "N", "N", "N", "Al", "Al", "Al", "Al", "Al", "Al", "Al", "Al", "Al", "N", "N", "N", "N", "N", "N", "N", "N", "N", "Al", "Al", "Al", "Al", "Al", "Al", "Al", "Al", "Al", "N", "N", "N", "N", "N", "N", "N", "N", "N", "Al", "Al", "Al", "Al", "Al", "Al", "Al", "Al", "Al", "Pd", "Pd", "Pd", "Pd", "Pd", "Pd", "Pd", "Pd", "Pd", "Pd", "Pd", "Pd", "Pd", "Pd", "Pb", "Pd", "Pb", "Pb", "Pb", "Pb", "Pd", "Pd", "Pd", "Pd", "Pd", "Pd", "Pd", "Pd", "Pd", "Pd", "Pd", "Pb", "Pd", "Pb", "Pd", "Pb", "Pd", "Pb", "Pd", "Pb", "Pd", "Pd", "Pd", "Pd", "Pd", "Pd", "Pd", "Pd", "Pd", "Pd", "Pd", "Pb", "Pd", "Pb", "Pd", "Pb", "Pd", "Pb", "Pd", "Pb"], "cartesian_positions_angstrom": [[-2.625, 4.067, -14.669], [-8.245, 1.378, -14.668], [-2.629, 1.382, -14.665], [-8.24, -1.306, -14.666], [-11.025, -1.296, -14.618], [-13.82, -1.296, -14.616], [-11.027, 1.381, -14.612], [-13.82, 1.382, -14.612], [-5.437, 1.38, -14.527], [-5.433, 4.07, -14.527], [-12.422, 0.036, -12.551], [-9.457, 0.042, -12.465], [-1.414, 2.731, -12.465], [-6.647, 0.033, -12.401], [-4.223, 2.723, -12.4], [-0.825, 0.051, -12.418], [-10.046, 2.742, -12.418], [-3.564, 0.027, -12.422], [-7.306, 2.717, -12.422], [-9.319, -0.003, -10.237], [-1.552, 2.686, -10.236], [-12.424, -0.002, -10.242], [-3.128, -0.003, -10.215], [-7.743, 2.687, -10.215], [-0.03, 0.001, -10.23], [-10.841, 2.69, -10.231], [-6.233, 0.0, -10.15], [-4.638, 2.69, -10.15], [-12.424, 1.809, -9.708], [-0.018, 1.802, -9.678], [-10.853, -0.887, -9.678], [-3.08, 1.772, -9.646], [-7.791, -0.917, -9.646], [-1.589, 4.457, -9.65], [-4.659, -0.884, -9.64], [-9.282, 1.767, -9.65], [-6.212, 1.806, -9.64], [-12.424, 1.798, -7.793], [-10.874, -0.894, -7.769], [-13.974, -0.894, -7.769], [-9.313, 1.789, -7.749], [-1.557, 4.479, -7.749], [-3.094, 1.789, -7.739], [-7.776, -0.901, -7.739], [-4.661, -0.895, -7.735], [-6.21, 1.795, -7.735], [-10.871, 2.691, -7.186], [0.0, 0.001, -7.186], [-12.424, 0.005, -7.188], [-6.218, -0.001, -7.167], [-4.653, 2.688, -7.167], [-9.323, -0.002, -7.165], [-1.548, 2.687, -7.165], [-3.108, -0.002, -7.16], [-7.763, 2.688, -7.16], [-12.424, 0.004, -5.28], [-9.323, -0.001, -5.264], [-10.874, 2.69, -5.278], [-6.215, -0.002, -5.263], [-7.767, 2.688, -5.26], [-3.104, -0.002, -5.26], [-4.656, 2.688, -5.263], [0.004, 0.0, -5.278], [-1.548, 2.689, -5.264], [0.003, 1.793, -4.686], [-10.874, -0.897, -4.686], [-12.424, 1.794, -4.686], [-7.767, -0.897, -4.682], [-9.321, 1.794, -4.684], [-4.66, 4.482, -4.683], [-6.211, 1.792, -4.683], [-1.55, 4.483, -4.684], [-3.104, 1.793, -4.682], [0.0, 1.793, -2.781], [-10.871, -0.897, -2.781], [-12.424, 1.793, -2.781], [-7.765, -0.897, -2.781], [-9.318, 1.793, -2.781], [-4.659, 4.483, -2.781], [-6.212, 1.793, -2.781], [-1.553, 4.483, -2.781], [-3.106, 1.793, -2.781], [-12.424, 0.0, -2.193], [-9.318, 0.0, -2.193], [-10.871, 2.69, -2.193], [-6.212, 0.0, -2.193], [-7.765, 2.69, -2.193], [-3.106, 0.0, -2.193], [-4.659, 2.69, -2.193], [0.0, 0.0, -2.193], [-1.553, 2.69, -2.193], [-12.424, 0.0, -0.294], [-9.318, 0.0, -0.294], [-10.871, 2.69, -0.294], [-6.212, 0.0, -0.294], [-7.765, 2.69, -0.294], [-3.106, 0.0, -0.294], [-4.659, 2.69, -0.294], [0.0, 0.0, -0.294], [-1.553, 2.69, -0.294], [0.0, 1.793, 0.294], [-10.871, -0.897, 0.294], [-12.424, 1.793, 0.294], [-7.765, -0.897, 0.294], [-9.318, 1.793, 0.294], [-4.659, 4.483, 0.294], [-6.212, 1.793, 0.294], [-1.553, 4.483, 0.294], [-3.106, 1.793, 0.294], [0.0, 1.793, 2.193], [-10.871, -0.897, 2.193], [-12.424, 1.793, 2.193], [-7.765, -0.897, 2.193], [-9.318, 1.793, 2.193], [-4.659, 4.483, 2.193], [-6.212, 1.793, 2.193], [-1.553, 4.483, 2.193], [-3.106, 1.793, 2.193], [-12.424, 0.0, 2.781], [-9.318, 0.0, 2.781], [-10.871, 2.69, 2.781], [-6.212, 0.0, 2.781], [-7.765, 2.69, 2.781], [-3.106, 0.0, 2.781], [-4.659, 2.69, 2.781], [0.0, 0.0, 2.781], [-1.553, 2.69, 2.781], [-12.425, -0.002, 4.687], [-9.318, -0.002, 4.689], [-10.871, 2.688, 4.685], [-6.211, -0.001, 4.688], [-7.764, 2.689, 4.684], [-3.105, -0.002, 4.689], [-4.659, 2.689, 4.684], [0.001, -0.002, 4.687], [-1.553, 2.688, 4.686], [-0.001, 1.791, 5.265], [-10.873, -0.899, 5.264], [-12.422, 1.791, 5.265], [-7.764, -0.9, 5.264], [-9.316, 1.794, 5.261], [-4.659, 4.479, 5.265], [-6.212, 1.793, 5.264], [-1.55, 4.481, 5.264], [-3.107, 1.794, 5.262], [-9.314, 1.795, 7.166], [-3.109, 1.795, 7.167], [-0.003, 1.789, 7.174], [-6.211, 1.793, 7.171], [-12.42, 1.789, 7.173], [-10.874, -0.902, 7.172], [-1.548, 4.478, 7.173], [-7.764, -0.904, 7.173], [-4.658, 4.475, 7.173], [-9.319, 0.002, 7.732], [-3.103, 0.002, 7.734], [-6.211, 0.001, 7.742], [-12.428, -0.004, 7.751], [-13.971, 2.686, 7.752], [-1.557, 2.684, 7.753], [-10.866, 2.684, 7.752], [-7.762, 2.682, 7.761], [-4.66, 2.682, 7.761], [-9.318, -0.004, 9.63], [-3.106, -0.004, 9.633], [-6.211, -0.009, 9.644], [-12.425, -0.016, 9.662], [-13.973, 2.675, 9.665], [-1.555, 2.675, 9.67], [-10.867, 2.673, 9.669], [-4.66, 2.672, 9.685], [-7.763, 2.674, 9.684], [-7.771, -0.883, 10.242], [-4.652, -0.886, 10.246], [-10.865, -0.898, 10.253], [-1.557, 4.484, 10.255], [-0.008, 1.783, 10.308], [-12.414, 1.78, 10.309], [-9.31, 1.767, 10.324], [-3.11, 1.769, 10.324], [-6.213, 1.765, 10.352], [-7.668, 0.591, 12.43], [-10.365, 3.08, 12.434], [-4.817, 0.536, 12.443], [-2.049, 3.113, 12.438], [-10.468, 0.408, 12.45], [-1.995, 0.439, 12.445], [-7.591, 3.255, 12.464], [-4.818, 3.201, 12.458], [-13.16, -2.113, 12.474], [-13.253, 0.578, 12.472], [-3.416, 4.515, 14.616], [-9.02, -0.858, 14.616], [-0.635, 1.815, 14.652], [-11.807, 1.81, 14.652], [-6.217, -0.866, 14.589], [-6.223, 1.82, 14.648], [-11.812, -0.881, 14.637], [-0.628, 4.505, 14.636], [-9.018, 1.832, 14.663], [-3.426, 1.825, 14.657], [-4.826, 3.175, 16.772], [-2.031, 3.158, 16.785], [-2.025, 0.463, 16.784], [-13.206, -2.212, 16.783], [-10.412, 3.159, 16.784], [-7.612, 3.174, 16.77], [-7.613, 0.476, 16.77], [-4.822, 0.478, 16.77], [-13.213, 0.479, 16.782], [-10.416, 0.465, 16.781], [-3.43, 4.503, 18.929], [-3.423, 1.813, 18.944], [-0.627, 1.814, 18.933], [-0.634, 4.504, 18.954], [-9.013, -0.877, 18.916], [-9.011, 1.813, 18.936], [-6.212, 1.821, 18.925], [-6.219, -0.868, 18.944], [-11.816, 1.817, 18.932], [-11.813, -0.873, 18.949], [-4.814, 3.16, 21.092], [-2.027, 3.161, 21.086], [-2.03, 0.472, 21.087], [-13.217, -2.222, 21.095], [-10.411, 3.166, 21.072], [-7.619, 3.164, 21.072], [-7.619, 0.468, 21.072], [-4.816, 0.469, 21.092], [-13.214, 0.466, 21.096], [-10.409, 0.47, 21.072], [-3.377, 4.503, 23.239], [-3.438, 1.814, 23.29], [-0.677, 1.811, 23.239], [-0.617, 4.501, 23.29], [-9.015, -0.873, 23.233], [-9.015, 1.818, 23.238], [-6.244, 1.813, 23.193], [-6.202, -0.878, 23.256], [-11.785, 1.813, 23.194], [-11.828, -0.876, 23.258]]}}, {"contact_face": "(110)", "contact_strains_percent": [1.7, -6.6], "area_angstrom2": 66.8, "formula": "Al72N72Pb14Pd40", "electron_barrier_eV": 2.74, "hole_barrier_eV": 2.87, "interface_energy_J_per_m2": 2.2, "rough_electron_barrier_at_the_opposite_face_eV": 3.91, "k_mesh": [6, 2, 1], "largest_force_eV_per_angstrom": 0.103, "relaxation_settled": true, "thickest_mixed_layer_angstrom": 0.0, "contact_atoms": 54, "contact_atoms_over_3.6_angstrom_from_the_semiconductors": 36, "structure_from_the_learned_potential": {"lattice_angstrom": [[0.0, 5.38, 0.0], [-12.424, 0.0, 0.0], [-3.478, -0.926, 36.829]], "species": ["Pd", "Pd", "Pd", "Pb", "Pb", "Pb", "Pd", "Pd", "Pd", "Pd", "Pd", "Pd", "Pb", "Pd", "Pb", "Pb", "Pb", "Pd", "Pd", "Pd", "N", "N", "N", "N", "N", "N", "N", "N", "Al", "Al", "Al", "Al", "Al", "Al", "Al", "Al", "N", "N", "N", "N", "N", "N", "N", "N", "Al", "Al", "Al", "Al", "Al", "Al", "Al", "Al", "N", "N", "N", "N", "N", "N", "N", "N", "Al", "Al", "Al", "Al", "Al", "Al", "Al", "Al", "N", "N", "N", "N", "N", "N", "N", "N", "Al", "Al", "Al", "Al", "Al", "Al", "Al", "Al", "N", "N", "N", "N", "N", "N", "N", "N", "Al", "Al", "Al", "Al", "Al", "Al", "Al", "Al", "N", "N", "N", "N", "N", "N", "N", "N", "Al", "Al", "Al", "Al", "Al", "Al", "Al", "Al", "N", "N", "N", "N", "N", "N", "N", "N", "Al", "Al", "Al", "Al", "Al", "Al", "Al", "Al", "N", "N", "N", "N", "N", "N", "N", "N", "Al", "Al", "Al", "Al", "Al", "Al", "Al", "Al", "N", "N", "N", "N", "N", "N", "N", "N", "Al", "Al", "Al", "Al", "Al", "Al", "Al", "Al", "Pd", "Pd", "Pd", "Pd", "Pd", "Pd", "Pd", "Pd", "Pd", "Pb", "Pb", "Pb", "Pd", "Pb", "Pd", "Pd", "Pd", "Pd", "Pd", "Pd", "Pd", "Pd", "Pb", "Pb", "Pb", "Pd", "Pd", "Pd", "Pd", "Pd", "Pd", "Pd", "Pd", "Pd"], "cartesian_positions_angstrom": [[-8.009, 0.041, -16.044], [-12.112, 0.042, -15.995], [-3.896, 0.04, -16.035], [-3.864, 2.739, -15.946], [-8.04, 2.731, -15.87], [-12.122, 2.736, -15.818], [-1.791, 1.375, -14.683], [-5.962, 1.373, -14.676], [-5.969, 4.127, -14.679], [-1.79, 4.102, -14.485], [-10.053, 1.362, -14.512], [-10.072, 4.082, -14.51], [-12.232, 0.028, -12.608], [-8.037, 2.672, -12.546], [-3.202, 0.145, -12.525], [-8.771, 5.37, -12.452], [-5.189, 2.786, -12.373], [-10.982, 2.7, -12.314], [-1.431, 2.515, -12.283], [-6.051, 0.084, -12.293], [-7.764, 2.684, -10.268], [-12.416, 5.371, -10.247], [-9.3, 5.369, -10.219], [-3.104, 0.0, -10.207], [-10.883, 2.684, -10.204], [-1.562, 2.685, -10.192], [-4.685, 2.694, -10.158], [-6.203, 5.373, -10.156], [-9.313, 1.801, -9.707], [-10.866, 4.474, -9.689], [-0.005, 1.786, -9.686], [-1.539, 4.476, -9.683], [-7.751, 4.449, -9.652], [-3.105, 1.799, -9.655], [-6.254, 1.778, -9.63], [-4.656, 4.496, -9.618], [-9.316, 1.792, -7.778], [-10.867, 4.483, -7.773], [-1.548, 4.486, -7.766], [-12.424, 1.789, -7.764], [-7.764, 4.473, -7.747], [-3.11, 1.794, -7.75], [-6.224, 1.794, -7.731], [-4.653, 4.484, -7.724], [-10.869, 2.688, -7.193], [-9.319, 0.002, -7.187], [-12.418, -0.001, -7.183], [-1.549, 2.691, -7.182], [-6.216, 5.376, -7.161], [-3.095, 0.001, -7.166], [-4.663, 2.686, -7.162], [-7.778, 2.686, -7.16], [-9.32, -0.0, -5.277], [-10.87, 2.689, -5.279], [-6.213, 5.377, -5.26], [-7.77, 2.688, -5.26], [-3.101, 5.378, -5.265], [-4.659, 2.687, -5.261], [0.002, -0.001, -5.274], [-1.552, 2.69, -5.273], [-10.871, 4.481, -4.688], [0.001, 1.793, -4.689], [-7.769, 4.483, -4.682], [-9.323, 1.79, -4.684], [-4.657, 4.482, -4.682], [-6.214, 1.792, -4.681], [-1.549, 4.481, -4.684], [-3.103, 1.792, -4.683], [-10.871, 4.483, -2.781], [0.0, 1.793, -2.781], [-7.765, 4.483, -2.781], [-9.318, 1.793, -2.781], [-4.659, 4.483, -2.781], [-6.212, 1.793, -2.781], [-1.553, 4.483, -2.781], [-3.106, 1.793, -2.781], [-9.318, 0.0, -2.193], [-10.871, 2.69, -2.193], [-6.212, 5.38, -2.193], [-7.765, 2.69, -2.193], [-3.106, 5.38, -2.193], [-4.659, 2.69, -2.193], [0.0, 0.0, -2.193], [-1.553, 2.69, -2.193], [-9.318, 0.0, -0.294], [-10.871, 2.69, -0.294], [-6.212, 5.38, -0.294], [-7.765, 2.69, -0.294], [-3.106, 5.38, -0.294], [-4.659, 2.69, -0.294], [0.0, 0.0, -0.294], [-1.553, 2.69, -0.294], [-10.871, 4.483, 0.294], [0.0, 1.793, 0.294], [-7.765, 4.483, 0.294], [-9.318, 1.793, 0.294], [-4.659, 4.483, 0.294], [-6.212, 1.793, 0.294], [-1.553, 4.483, 0.294], [-3.106, 1.793, 0.294], [-10.871, 4.483, 2.193], [0.0, 1.793, 2.193], [-7.765, 4.483, 2.193], [-9.318, 1.793, 2.193], [-4.659, 4.483, 2.193], [-6.212, 1.793, 2.193], [-1.553, 4.483, 2.193], [-3.106, 1.793, 2.193], [-9.318, 0.0, 2.781], [-10.871, 2.69, 2.781], [-6.212, 5.38, 2.781], [-7.765, 2.69, 2.781], [-3.106, 5.38, 2.781], [-4.659, 2.69, 2.781], [0.0, 0.0, 2.781], [-1.553, 2.69, 2.781], [-9.317, -0.001, 4.687], [-10.87, 2.691, 4.692], [-6.211, 5.38, 4.689], [-7.766, 2.69, 4.69], [-3.107, 5.382, 4.684], [-4.657, 2.69, 4.685], [-0.0, -0.0, 4.688], [-1.556, 2.69, 4.683], [-10.87, 4.486, 5.267], [-0.006, 1.795, 5.264], [-7.764, 4.484, 5.267], [-9.317, 1.79, 5.268], [-4.655, 4.483, 5.267], [-6.208, 1.796, 5.265], [-1.558, 4.482, 5.266], [-3.106, 1.793, 5.27], [-6.206, 1.799, 7.173], [-0.009, 1.799, 7.172], [-1.559, 4.483, 7.171], [-4.653, 4.485, 7.175], [-3.106, 1.794, 7.178], [-7.763, 4.486, 7.182], [-10.869, 4.489, 7.184], [-9.316, 1.783, 7.183], [-7.761, 2.688, 7.737], [-6.2, 0.007, 7.738], [-10.876, 2.687, 7.728], [-0.016, 0.005, 7.736], [-4.652, 2.695, 7.758], [-1.563, 2.697, 7.762], [-3.103, 0.004, 7.765], [-9.314, 5.372, 7.76], [-6.193, 0.007, 9.663], [-7.777, 2.684, 9.655], [-10.866, 2.684, 9.644], [-0.024, 0.006, 9.653], [-1.564, 2.702, 9.682], [-4.659, 2.695, 9.68], [-3.097, 0.005, 9.682], [-9.31, 5.345, 9.724], [-7.716, 4.469, 10.246], [-9.325, 1.781, 10.25], [-10.912, 4.477, 10.218], [-6.209, 1.81, 10.288], [-0.01, 1.802, 10.266], [-4.648, 4.492, 10.305], [-1.563, 4.487, 10.329], [-3.112, 1.791, 10.332], [-6.76, 3.241, 12.425], [-11.629, 0.484, 12.425], [-11.654, 3.182, 12.418], [-1.626, 1.79, 12.527], [-4.054, 3.16, 12.491], [-6.788, 0.519, 12.44], [-4.093, 0.447, 12.521], [-9.207, 1.884, 12.728], [-1.576, 4.492, 12.842], [-9.286, 4.567, 13.323], [-3.182, 1.795, 14.892], [-11.647, 1.806, 14.921], [-11.642, 4.493, 14.963], [-7.076, 1.823, 14.904], [-3.353, 4.475, 14.942], [-7.117, 4.507, 15.021], [-5.216, 3.155, 16.563], [-9.388, 3.142, 16.248], [-1.215, 3.144, 16.436], [-5.2, 0.49, 16.507], [-9.391, 0.474, 16.248], [-1.219, 0.455, 16.429], [-7.374, 4.488, 17.899], [-11.471, 4.49, 17.856], [-3.18, 4.488, 17.959], [-7.361, 1.799, 17.862], [-11.486, 1.8, 17.81], [-3.184, 1.8, 18.006], [-5.286, 0.432, 19.349], [-9.44, 0.471, 19.292], [-1.095, 0.464, 19.378], [-5.272, 3.114, 19.45], [-9.442, 3.132, 19.292], [-1.094, 3.137, 19.383]]}, "structure_relaxed_in_r2scan": {"lattice_angstrom": [[0.0, 5.38, 0.0], [-12.424, 0.0, 0.0], [-3.52, -0.941, 36.848]], "species": ["Pd", "Pd", "Pd", "Pb", "Pb", "Pb", "Pd", "Pd", "Pd", "Pd", "Pd", "Pd", "Pb", "Pd", "Pb", "Pb", "Pb", "Pd", "Pd", "Pd", "N", "N", "N", "N", "N", "N", "N", "N", "Al", "Al", "Al", "Al", "Al", "Al", "Al", "Al", "N", "N", "N", "N", "N", "N", "N", "N", "Al", "Al", "Al", "Al", "Al", "Al", "Al", "Al", "N", "N", "N", "N", "N", "N", "N", "N", "Al", "Al", "Al", "Al", "Al", "Al", "Al", "Al", "N", "N", "N", "N", "N", "N", "N", "N", "Al", "Al", "Al", "Al", "Al", "Al", "Al", "Al", "N", "N", "N", "N", "N", "N", "N", "N", "Al", "Al", "Al", "Al", "Al", "Al", "Al", "Al", "N", "N", "N", "N", "N", "N", "N", "N", "Al", "Al", "Al", "Al", "Al", "Al", "Al", "Al", "N", "N", "N", "N", "N", "N", "N", "N", "Al", "Al", "Al", "Al", "Al", "Al", "Al", "Al", "N", "N", "N", "N", "N", "N", "N", "N", "Al", "Al", "Al", "Al", "Al", "Al", "Al", "Al", "N", "N", "N", "N", "N", "N", "N", "N", "Al", "Al", "Al", "Al", "Al", "Al", "Al", "Al", "Pd", "Pd", "Pd", "Pd", "Pd", "Pd", "Pd", "Pd", "Pd", "Pb", "Pb", "Pb", "Pd", "Pb", "Pd", "Pd", "Pd", "Pd", "Pd", "Pd", "Pd", "Pd", "Pb", "Pb", "Pb", "Pd", "Pd", "Pd", "Pd", "Pd", "Pd", "Pd", "Pd", "Pd"], "cartesian_positions_angstrom": [[-7.97, 0.054, -16.057], [-12.054, 0.065, -15.99], [-3.861, 0.054, -16.017], [-3.809, 2.758, -15.929], [-8.028, 2.742, -15.897], [-12.062, 2.762, -15.777], [-1.75, 1.417, -14.713], [-5.931, 1.381, -14.692], [-5.942, 4.115, -14.701], [-1.729, 4.166, -14.414], [-10.001, 1.37, -14.493], [-10.001, 4.092, -14.491], [-12.213, 0.051, -12.578], [-8.085, 2.699, -12.497], [-3.208, 0.178, -12.528], [-8.722, 5.398, -12.456], [-5.263, 2.787, -12.352], [-11.022, 2.719, -12.321], [-1.464, 2.437, -12.276], [-6.003, 0.074, -12.31], [-7.767, 2.687, -10.262], [-12.422, 5.377, -10.217], [-9.304, 5.375, -10.23], [-3.106, -0.0, -10.204], [-10.895, 2.69, -10.21], [-1.568, 2.687, -10.177], [-4.699, 2.697, -10.162], [-6.204, 5.376, -10.162], [-9.326, 1.805, -9.708], [-10.873, 4.478, -9.683], [-0.014, 1.791, -9.672], [-1.543, 4.477, -9.674], [-7.755, 4.458, -9.656], [-3.11, 1.799, -9.658], [-6.258, 1.776, -9.621], [-4.658, 4.499, -9.621], [-9.32, 1.792, -7.781], [-10.866, 4.482, -7.769], [-1.556, 4.483, -7.758], [-12.426, 1.788, -7.755], [-7.766, 4.475, -7.752], [-3.119, 1.793, -7.751], [-6.227, 1.792, -7.729], [-4.657, 4.483, -7.728], [-10.873, 2.687, -7.187], [-9.321, 0.002, -7.183], [-12.422, -0.003, -7.182], [-1.554, 2.689, -7.18], [-6.218, 5.374, -7.159], [-3.1, 0.001, -7.164], [-4.666, 2.687, -7.159], [-7.782, 2.686, -7.161], [-9.32, 0.001, -5.276], [-10.87, 2.689, -5.277], [-6.215, 5.377, -5.261], [-7.771, 2.689, -5.263], [-3.104, 5.379, -5.264], [-4.663, 2.688, -5.261], [0.001, -0.002, -5.274], [-1.556, 2.689, -5.272], [-10.872, 4.481, -4.688], [-0.001, 1.792, -4.69], [-7.77, 4.483, -4.682], [-9.323, 1.792, -4.683], [-4.659, 4.482, -4.682], [-6.216, 1.792, -4.681], [-1.55, 4.481, -4.685], [-3.106, 1.793, -4.682], [-10.871, 4.483, -2.781], [0.0, 1.793, -2.781], [-7.765, 4.483, -2.781], [-9.318, 1.793, -2.781], [-4.659, 4.483, -2.781], [-6.212, 1.793, -2.781], [-1.553, 4.483, -2.781], [-3.106, 1.793, -2.781], [-9.318, 0.0, -2.193], [-10.871, 2.69, -2.193], [-6.212, 5.38, -2.193], [-7.765, 2.69, -2.193], [-3.106, 5.38, -2.193], [-4.659, 2.69, -2.193], [0.0, 0.0, -2.193], [-1.553, 2.69, -2.193], [-9.318, 0.0, -0.294], [-10.871, 2.69, -0.294], [-6.212, 5.38, -0.294], [-7.765, 2.69, -0.294], [-3.106, 5.38, -0.294], [-4.659, 2.69, -0.294], [0.0, 0.0, -0.294], [-1.553, 2.69, -0.294], [-10.871, 4.483, 0.294], [0.0, 1.793, 0.294], [-7.765, 4.483, 0.294], [-9.318, 1.793, 0.294], [-4.659, 4.483, 0.294], [-6.212, 1.793, 0.294], [-1.553, 4.483, 0.294], [-3.106, 1.793, 0.294], [-10.871, 4.483, 2.193], [0.0, 1.793, 2.193], [-7.765, 4.483, 2.193], [-9.318, 1.793, 2.193], [-4.659, 4.483, 2.193], [-6.212, 1.793, 2.193], [-1.553, 4.483, 2.193], [-3.106, 1.793, 2.193], [-9.318, 0.0, 2.781], [-10.871, 2.69, 2.781], [-6.212, 5.38, 2.781], [-7.765, 2.69, 2.781], [-3.106, 5.38, 2.781], [-4.659, 2.69, 2.781], [0.0, 0.0, 2.781], [-1.553, 2.69, 2.781], [-9.317, -0.004, 4.686], [-10.87, 2.687, 4.69], [-6.213, 5.377, 4.688], [-7.767, 2.687, 4.691], [-3.108, 5.378, 4.682], [-4.66, 2.688, 4.684], [-0.0, -0.004, 4.687], [-1.556, 2.688, 4.682], [-10.87, 4.482, 5.266], [-0.006, 1.792, 5.26], [-7.765, 4.481, 5.268], [-9.318, 1.784, 5.268], [-4.658, 4.48, 5.265], [-6.21, 1.791, 5.264], [-1.558, 4.48, 5.261], [-3.108, 1.79, 5.265], [-6.209, 1.789, 7.17], [-0.01, 1.791, 7.162], [-1.561, 4.478, 7.164], [-4.658, 4.48, 7.17], [-3.111, 1.788, 7.168], [-7.764, 4.479, 7.182], [-10.869, 4.48, 7.179], [-9.319, 1.773, 7.181], [-7.763, 2.679, 7.742], [-6.202, -0.001, 7.747], [-10.878, 2.678, 7.732], [-0.014, -0.002, 7.732], [-4.656, 2.689, 7.758], [-1.565, 2.687, 7.753], [-3.109, -0.001, 7.76], [-9.315, 5.362, 7.774], [-6.192, -0.002, 9.662], [-7.78, 2.668, 9.646], [-10.872, 2.669, 9.634], [-0.026, -0.004, 9.636], [-1.568, 2.69, 9.657], [-4.664, 2.687, 9.664], [-3.103, -0.002, 9.666], [-9.31, 5.333, 9.725], [-7.712, 4.45, 10.256], [-9.33, 1.774, 10.258], [-10.919, 4.464, 10.23], [-6.209, 1.803, 10.301], [-0.019, 1.79, 10.274], [-4.647, 4.483, 10.315], [-1.567, 4.474, 10.292], [-3.116, 1.785, 10.329], [-6.698, 3.285, 12.455], [-11.599, 0.535, 12.447], [-11.636, 3.227, 12.428], [-1.598, 1.836, 12.533], [-3.994, 3.208, 12.51], [-6.78, 0.564, 12.489], [-4.077, 0.503, 12.54], [-9.165, 1.956, 12.712], [-1.555, 4.548, 12.751], [-9.3, 4.625, 13.377], [-3.196, 1.798, 14.946], [-11.656, 1.816, 14.979], [-11.686, 4.503, 14.978], [-7.109, 1.832, 14.975], [-3.267, 4.479, 14.948], [-7.123, 4.513, 15.026], [-5.197, 3.167, 16.581], [-9.399, 3.144, 16.258], [-1.228, 3.142, 16.483], [-5.179, 0.492, 16.499], [-9.398, 0.468, 16.261], [-1.233, 0.462, 16.476], [-7.373, 4.488, 17.922], [-11.468, 4.495, 17.863], [-3.184, 4.495, 18.002], [-7.357, 1.802, 17.876], [-11.473, 1.803, 17.859], [-3.198, 1.807, 18.076], [-5.308, 0.417, 19.349], [-9.427, 0.479, 19.322], [-1.09, 0.469, 19.398], [-5.276, 3.104, 19.512], [-9.432, 3.136, 19.31], [-1.092, 3.144, 19.402]]}}], "notes_on_the_results": {"notes": ["the search could add or remove atoms at the chemical potentials given, as if from a reservoir, and the interface energy includes what that gained; had the two crystals been their only source, with pure elements left over, the same cells would give 2.03 J/m², or less if those elements reacted in turn"]}, "run_times": ["structure search with the learned potential PET-MAD, 3 runs (77 to 241 atoms): 431 to 1,026 s each on 16 vCPUs (Intel Xeon).", "r²SCAN relaxation in our DFT code, 2 runs (198 to 241 atoms): 607 to 874 s each on 16 vCPUs (Intel Xeon).", "r²SCAN single point in our DFT code (241 atoms): 2,534 s on 16 vCPUs (Intel Xeon).", "r²SCAN single point in our DFT code (198 atoms): 213 s on 16 vCPUs (Intel Xeon)."]}